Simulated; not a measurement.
{"formula": "Cs3SiF7", "space_group": "P4/mbm", "property": "refractive index and optical absorption", "method": {"name": "r²SCAN by independent particles, moved to HSE06's gap, without excitons, local fields, phonons or spin–orbit coupling", "program": "dft", "known_error": "In our tests on 54 crystals with direct gaps over 1.2 eV, it missed the refractive index measured below the gap by 3% on average, while Abbe numbers were about a quarter too high, and absorption near the edge was often only half the measured."}, "notes": ["The onsets rest on HSE06's gap, which is too narrow in such halides, and leave out excitons, which lower a real edge and so take back part of that error. In our tests on five, that gap lay from 1.5 eV under the measured edge of absorption to 0.3 above it.", "The remaining notes are on the crystal's structure and ground state.", "The gap of a halide in r²SCAN is typically 25 to 35% too narrow, by our tests."], "values": {"refractive_index_at_long_wavelengths": 1.48, "electronic_permittivity": 2.2, "refractive_index_at_589_nm": 1.49, "birefringence_at_long_wavelengths": 0.001, "birefringence_at_589_nm": 0.001, "abbe_number": 95, "onset_of_direct_absorption_at_1_per_μm_eV": 8.12, "onset_above_band_gap_eV": 0.22, "onset_of_direct_absorption_at_10_per_μm_eV": 9.42, "direct_absorption_at_589_nm_per_μm": 0, "efficiency_of_an_ideal_solar_cell_0.5_μm_thick_by_direct_absorption_percent": 0.0}, "structure": {"cell": {"a": 8.256, "c": 6.175}, "sites": [["Cs", "2a", 0, 0, 0], ["Cs", "4h", 0.1935, 0.6935, 0.5], ["Si", "2d", 0, 0.5, 0], ["F", "2b", 0, 0, 0.5], ["F", "4g", 0.1452, 0.6452, 0], ["F", "8k", 0.3973, 0.8973, 0.1953]], "relaxed_in": "r²SCAN", "starting_structure": "a measured one from the Crystallography Open Database"}, "ground_state": {"method": "r²SCAN", "program": "dft", "energy_above_hull_meV_per_atom": 0, "magnetic_order": "none"}, "notes_on_the_results": {"notes": ["Every transition is moved up by 1.13 eV, which makes the least direct gap 7.89 eV, as in HSE06. That is also its band gap.", "The transition across r²SCAN's least direct gap, at Γ, is weak: its Kane energy 2|p|²/m is 0.80 eV, as a mean over polarisations (1.2 across c and 0.00 along c). That is summed over the 2 transitions within about 0.03 eV of the lowest. The first transition at that point whose mean Kane energy is 1 eV or more lies 1.91 eV higher.", "Some polarisation reaches 1 per μm at 8.09 eV, and at 8.17 eV all of them do, a spread of 0.08 eV. By axis, it is first reached at 8.09 eV across c and 8.17 eV along c.", "Up to 15 eV, the mean ε₂, smoothed, has a peak of 1.7 at 12.0 eV."]}, "run_times": {"this_property": ["HSE06 single point with band energies (22 atoms, 3×3×3 k-mesh, bands at 5 k-points): 28 s on 16 vCPUs (AMD EPYC).", "r²SCAN single point with independent-particle optics, 2 runs (22 atoms, 54 k-points): 38 s (1 k-point for the optics, 59 empty bands) and 12 min (95 empty bands) on 4 vCPUs (AMD EPYC).", "Together these used 58 vCPU-minutes."]}}